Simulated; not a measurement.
{"formula": "MgRhAg", "space_group": "P3m1", "property": "orbital make-up of the electronic states", "method": {"name": "r²SCAN, with Löwdin's projections of the states", "program": "our DFT code", "known_error": "In our tests on 61 crystals, our DFT code and VASP agreed within 0.05 eV on a centre and 1 point on a share nine times in ten, but another choice of orbitals often changes a share by 10 to 60% of itself, and typically moves a centre by 0.1 eV, or by 0.3 for an early metal's d and 0.7 for a metal's p."}, "notes": ["Our DFT code projects the states on free atoms' orbitals, made orthogonal by Löwdin's method, and our own script averages over energy, so counts and shares are approximate.", "A shell's centre is the mean energy of the middle 80% of its filled states, over all its element's atoms, and its marks are the means around their 10% and 90% points. Its count includes its share of the bonds, so a formally empty shell has one too.", "Energies are from the Fermi level, and states are counted down to −12 eV. A shell may have gaps between its marks, so its centre is a mean and needn't be a level. Weight in a distant band can pull a mark far out, and the centre too.", "Densities of states are of both spins, and are converged to about 5%, except beside narrow peaks and in dips. Those at the Fermi level are averaged over about 0.1 eV, so beside a steep edge they take in its tail.", "The rest of the states lies in shells that aren't named, such as most elements' outer s, or in no orbital, as between the atoms. Most metals' empty p shells aren't projected on, so their neighbours' counts and shares take in part of that weight."], "values": {"filled_shells": {"Rh 4d": {"electrons_per_atom": 8.9, "centre_eV": -1.49, "lower_mark_eV": -3.4, "upper_mark_eV": -0.4}, "Ag 4d": {"electrons_per_atom": 9.8, "centre_eV": -4.84, "lower_mark_eV": -5.8, "upper_mark_eV": -3.1}}, "states_at_the_fermi_level_per_eV_per_atom": 0.44, "mean_states_per_eV_per_atom_in_ranges_from_the_fermi_level": {"−1.5 to 0 eV": 1.21, "−0.3 to 0 eV": 0.85, "0 to 0.3 eV": 0.29, "0 to 1.5 eV": 0.29}, "shares_at_the_fermi_level_percent": {"Rh 4d": 65, "Ag 4d": 6, "the rest": 29}, "states_at_the_fermi_level_per_eV_per_atom_of_its_element": {"Rh 4d": 0.86, "Ag 4d": 0.077}}, "structure": {"cell": {"a": 4.445, "c": 5.506}, "sites": [["Mg", "1a", 0, 0, 0], ["Mg", "1b", "1/3", "2/3", 0.3335], ["Rh", "1a", 0, 0, 0.4857], ["Rh", "1c", "2/3", "1/3", 0.1554], ["Ag", "1b", "1/3", "2/3", 0.8335], ["Ag", "1c", "2/3", "1/3", 0.6538]], "relaxed_in": "r²SCAN", "starting_structure": "a calculated one from the Alexandria database"}, "ground_state": {"method": "r²SCAN", "program": "our DFT code", "energy_above_hull_meV_per_atom": 111, "magnetic_order": "none"}, "notes_on_the_results": {"notes": ["Within 1.5 eV of the Fermi level the density of states, per eV and atom and averaged over about 0.1 eV, is highest (1.66) at −1.05 eV. It stays above half of that from −1.28 to −0.12 eV. Within 1.5 eV of the Fermi level it is lowest (0.17) at +0.65 eV."]}, "run_times": {"this_property": ["Our DFT code, r²SCAN single point with density of states (6 atoms, 567 k-points, 3,468-point k-mesh for the density of states): 12 s on 16 vCPUs (AMD EPYC)."]}}